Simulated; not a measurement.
{"formula": "C7H9N3O2", "space_group": "P-1", "property": "spin–orbit splittings at the band edges", "method": {"name": "r²SCAN with spin–orbit coupling", "program": "dft", "known_error": "In our tests on 11 semiconductors with no atom heavier than tellurium, r²SCAN's split-off energies were typically 5% under the measured ones (in Carrier and Wei, arXiv:cond-mat/0403409), while its gaps are usually too narrow, and its spin splittings have had only one test against measurement (Sakano et al., arXiv:1205.3005)."}, "notes": ["The bands, and so the gap, were made self-consistent with spin–orbit coupling, with no atom moved.", "The crystal has an inversion, which with time reversal keeps every level twofold, so no band's spins are split.", "Coordinates of k are in the reciprocal axes of the conventional cell.", "The remaining notes are on the crystal's structure and ground state.", "In a crystal of molecules, the gap in r²SCAN+rVV10 was typically 35 to 45% narrower than by G₀W₀ in our tests."], "values": {"r²SCAN_gap_without_the_coupling_eV": 2.83, "r²SCAN_gap_with_the_coupling_eV": 2.83, "valence_top_at": "Γ", "conduction_bottom_at": "zone-boundary point k = (0.5, 0.5, 0.5)", "valence_spin_splitting_meV": 0, "valence_spin_splitting_coefficient_α_eV_Å": 0, "conduction_spin_splitting_meV": 0, "conduction_spin_splitting_coefficient_α_eV_Å": 0}, "structure": {"cell": {"a": 6.366, "b": 7.765, "c": 8.453, "alpha": 73, "beta": 84.95, "gamma": 70.04}, "sites": [["C", "2i", -0.0002, 0.1485, 0.1781], ["C", "2i", 0.0367, 0.022, 0.7359], ["C", "2i", 0.1152, 0.8279, 0.3904], ["C", "2i", 0.1551, 0.7189, 0.9406], ["C", "2i", 0.3454, 0.7564, 0.9683], ["C", "2i", 0.3715, 0.9266, 0.8735], ["C", "2i", 0.3878, 0.2943, 0.4006], ["H", "2i", 0.0448, 0.4945, 0.7194], ["H", "2i", 0.0684, 0.7008, 0.4475], ["H", "2i", 0.1304, 0.5865, 0.0107], ["H", "2i", 0.146, 0.176, 0.206], ["H", "2i", 0.2237, 0.2984, 0.7254], ["H", "2i", 0.3552, 0.1623, 0.469], ["H", "2i", 0.3616, 0.585, 0.6147], ["H", "2i", 0.4705, 0.6564, 0.0602], ["H", "2i", 0.4806, 0.039, 0.1139], ["O", "2i", 0.2062, 0.4315, 0.7198], ["O", "2i", 0.2612, 0.4233, 0.294], ["N", "2i", 0.2211, 0.058, 0.762], ["N", "2i", 0.2936, 0.8457, 0.4329], ["N", "2i", 0.4183, 0.6981, 0.5551]], "relaxed_in": "r²SCAN+rVV10", "starting_structure": "a measured one from the Crystallography Open Database"}, "ground_state": {"method": "r²SCAN+rVV10", "program": "dft", "energy_above_hull_meV_per_atom": 239, "magnetic_order": "none"}, "notes_on_the_results": {"notes": ["Without the coupling, neither edge is a threefold level that lies clear of the other bands, so no split-off energy is given.", "The remaining notes are on the crystal's structure and ground state.", "Its volume ends 5% smaller than in the measured structure from which it began. The calculation leaves out thermal and zero-point expansion."]}, "run_times": {"this_property": ["r²SCAN single point, 2 runs (42 atoms): 9 s (36 k-points) and 12 s (112 k-points) on 16 vCPUs (AMD EPYC).", "r²SCAN single point with band energies, 3 runs (42 atoms, 36 k-points): from 7 s (bands at 15 k-points) to 9 s (bands at 53 k-points) on 16 vCPUs (AMD EPYC), summing to 25 s.", "r²SCAN+SOC single point with band energies (42 atoms, 36 k-points, with a search for the band edges over many further k-points): 15 s on 16 vCPUs (AMD EPYC).", "Together these used 16 vCPU-minutes."]}}